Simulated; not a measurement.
{"formula": "C13H10I2N2O", "space_group": "C2/c", "property": "relaxed structure and formation energy", "method": {"name": "r²SCAN+rVV10", "program": "dft", "known_error": "On molecular and organic crystals with hydrogen in our tests, none with a Hubbard U, it put 14 formation energies 0.1 eV per atom below their measured enthalpies, and made volumes 5% too small, on average. Its competing phases and elements may have used any of our builds. Put on one zero, their energies agreed within 0.13 meV per atom in nine of ten, but about one magnetic run in fifty ended in another state."}, "notes": ["The values with spin–orbit coupling rest on a further run, with no atom moved. All the others leave it out.", "The hull is built from a list of measured and predicted phases of these elements, in the same method. Most of those were relaxed by a learned potential and then loosely by DFT, which in a few left the potential's cell as it was.", "The formation energy leaves out zero-point energy, which matters with so much hydrogen, and in our tests those of compounds rich in N–H bonds lay 0.06 to 0.19 eV per atom below their measured enthalpies.", "The cohesive energy is relative to free atoms, and not to free molecules.", "An organic compound can lie far above the hull and still keep, since its bonds change only over high barriers.", "The groups are judged by their atoms' distances, and leave out bonds to metals.", "A label such as C1 counts that element's sites, in the structure's order.", "The formation energy is relative to graphite, H₂ molecules, O₂ molecules, N₂ molecules and solid I₂.", "Our list of phases has no other structure of this formula, so none was compared.", "In a crystal of molecules, the gap in r²SCAN+rVV10 was typically 35 to 45% narrower than by G₀W₀ in our tests."], "structure": {"cell": {"a": 28.947, "b": 4.618, "c": 9.639, "beta": 92.48}, "sites": [["C", "4e", 0, 0.1451, 0.25], ["C", "8f", 0.066, 0.3244, 0.4913], ["C", "8f", 0.0713, 0.1036, 0.3945], ["C", "8f", 0.1042, 0.4343, 0.5656], ["C", "8f", 0.1152, -0.0098, 0.3753], ["C", "8f", 0.1478, 0.3194, 0.5446], ["C", "8f", 0.1535, 0.0967, 0.4502], ["H", "8f", 0.0337, 0.2324, 0.7985], ["H", "8f", 0.032, 0.4075, 0.5111], ["H", "8f", 0.0998, 0.3933, 0.1402], ["H", "8f", 0.1195, 0.1824, 0.801], ["H", "8f", 0.1874, 0.0071, 0.4336], ["O", "4e", 0, 0.4135, 0.25], ["N", "8f", 0.0333, 0.016, 0.8189], ["I", "8f", 0.2057, 0.4835, 0.658]], "relaxed_in": "r²SCAN+rVV10", "before_relaxation": {"source": "a measured one from the Crystallography Open Database", "space_group": "C2/c", "cell": {"a": 29.242, "b": 4.641, "c": 10.103, "beta": 94.12}, "sites": [["C", "4e", 0, 0.1553, 0.25], ["C", "8f", 0.0665, 0.3211, 0.4876], ["C", "8f", 0.0713, 0.1136, 0.3909], ["C", "8f", 0.1042, 0.4279, 0.5619], ["C", "8f", 0.115, 0.0115, 0.369], ["C", "8f", 0.1475, 0.3218, 0.5407], ["C", "8f", 0.1529, 0.1134, 0.4464], ["H", "8f", 0.0312, 0.1895, 0.8107], ["H", "8f", 0.0374, 0.3894, 0.5027], ["H", "8f", 0.1007, 0.4306, 0.1256], ["H", "8f", 0.1187, 0.1242, 0.8029], ["H", "8f", 0.182, 0.0404, 0.4342], ["O", "4e", 0, 0.4211, 0.25], ["N", "8f", 0.0333, 0.005, 0.8155], ["I", "8f", 0.205, 0.4802, 0.655]]}}, "values": {"formation_energy_eV_per_atom": -0.059, "energy_above_hull_meV_per_atom": 269, "cohesive_energy_eV_per_atom": 5.02, "band_gap_eV": 3.45, "gap_is_direct": true, "least_direct_gap_eV": 3.45, "density_g_per_cm3": 2.39, "volume_Å3_per_atom": 11.5, "magnetic_order": "none", "formation_energy_with_spin_orbit_eV_per_atom": -0.058, "band_gap_with_spin_orbit_eV": 3.42, "least_direct_gap_with_spin_orbit_eV": 3.42, "covalent_groups_of_non_metals_per_formula_unit": {"C13H10I2N2O": 1}, "dimensions_of_bonding": 0, "is_polar": false, "nearest_neighbours_Å": {"H–N": 1.02, "C–H": 1.08, "C–O": 1.24, "C–C": 1.39, "C–I": 2.1}, "neighbours": {"C1": "1 O at 1.24 Å and 2 N at 1.37 Å", "C2, C4, C5 and C7": "1 H at 1.08 Å and 2 C at 1.39 to 1.40 Å (C–C–C 119 to 121°)", "C3": "2 C at 1.39 and 1.40 Å and 1 N at 1.41 Å", "C6": "2 C at 1.39 Å (121° apart) and 1 I at 2.10 Å", "H1": "1 N at 1.02 Å, facing 1 O at 1.95 Å (N–H···O 149°)", "H2, H3, H4 and H5": "1 C at 1.08 Å", "O": "1 C at 1.24 Å", "N": "1 H at 1.02 Å and 2 C at 1.37 and 1.41 Å (C–N–C 124°)", "I": "1 C at 2.10 Å"}, "lowest_mixture_of_other_formulas": [{"formula": "C", "share_of_atoms": 0.464}, {"formula": "NH4I", "space_group": "P4/nmm", "share_of_atoms": 0.429, "formation_energy_eV_per_atom": -0.499, "structure_is_from": "the Materials Project"}, {"formula": "H2O", "space_group": "R-3", "share_of_atoms": 0.107, "formation_energy_eV_per_atom": -1.067, "structure_is_from": "the Materials Project"}], "energy_above_that_mixture_meV_per_atom": 269}, "measured": ["Measured at 298 K: a = 29.242 Å, b = 4.641 Å, c = 10.103 Å and β = 94.12° (Chutia and Das, Dalton transactions, 2014; COD 7032097). The relaxed volume is 5.9% smaller. In the measured cell, the relaxed fractional coordinates put every atom but H within 0.12 Å of its measured place, and every H within 0.28 Å. A measured place of H is often rough, above all where it was found with X-rays, which hardly see H and put it too near the atom that it is bonded to."], "notes_on_the_results": {"notes": ["DFT reaches this structure both by itself and after a learned potential has taken the relaxation's first steps. No distortion of lower symmetry was looked for, except any that an order of spins or orbitals brings, so the crystal may be unstable against one.", "Its volume ends 6% smaller than in the measured structure from which it began. The calculation leaves out thermal and zero-point expansion.", "The strongest bonds, judged by their lengths, form separate C₁₃H₁₀ON₂I₂ groups, and the shortest contact between those is H–O at 1.95 Å. Between atoms other than H it is O–N at 2.87 Å.", "No moments survive from a start with parallel spins.", "The band gap is direct, at Γ. The valence bands are as high at a point near k = (0, 0.11, 0), to within 0.01 eV. Here k is in the reciprocal axes of the conventional cell."]}, "run_times": {"relaxation_and_ground_state": ["The learned potential PET-MAD, first guess at the structure, which DFT may not use (56 atoms): 55 s on 4 vCPUs (AMD EPYC).", "r²SCAN+rVV10 single point, 3 runs (56 atoms): from 5 s (10 k-points) to 10 s (25 k-points, spin-polarised) on 16 vCPUs (AMD EPYC), summing to 23 s.", "r²SCAN+rVV10 relaxation, 4 runs (56 atoms): from 10 s (25 k-points, 2 steps) to 18 s (15 k-points, 12 steps) on 16 vCPUs (AMD EPYC), summing to 59 s.", "r²SCAN+rVV10 single point with band energies, 2 runs (56 atoms, 25 k-points): 9 s (bands at 22 k-points) and 16 s (bands at 43 k-points) on 16 vCPUs (AMD EPYC).", "r²SCAN+rVV10+SOC single point with band energies (56 atoms, 10 k-points, bands at 12 k-points): 16 s on 16 vCPUs (AMD EPYC).", "Together these used 36 vCPU-minutes."]}}